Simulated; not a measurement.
{"formula": "PtAg2Ga8", "space_group": "C2/m", "property": "optical response and colour of a metal", "method": {"name": "r²SCAN", "program": "dft", "known_error": "In our tests on 21 metals, its reflectance near 633 nm missed the measured one by 4 percentage points in the median, but by 19 to 28 in copper, TiN and AuAl₂, and in an earlier test by 38 in VN."}, "notes": ["The spectrum is that of independent particles, without local fields or spin–orbit coupling. The free electrons' damping isn't calculated, but taken as 0.1 eV. The transitions between bands are smeared by 0.1 eV, and their lifetimes, which would smooth peaks and dips, are left out.", "A reflectance is a flat surface's at normal incidence, and the colour is that of its mirror reflection in daylight. They and ε are means over polarisations. The film is free-standing and has that mean ε, and the sunlight is AM1.5G. The sphere is far smaller than the wavelength, and a value for a range is a mean over photon energy.", "The lowest plasmon is taken as the first energy at which ε₁ rises through zero with an ε₂ under 2, or under 5 if that zero is sharp. The strongest peak of energy loss can lie far higher. Over 8 eV ε₁ often grazes zero, so the plasmon can be many eV wide, and another zero could have counted. Its energy hasn't been tested against measurement."], "structure": {"cell": {"a": 17.028, "b": 4.353, "c": 5.329, "beta": 95.12}, "sites": [["Pt", "2a", 0, 0, 0], ["Ag", "4i", 0.3227, 0, 0.4492], ["Ga", "4i", 0.1316, 0, 0.8033], ["Ga", "4i", 0.122, 0, 0.3081], ["Ga", "4i", 0.2926, 0, 0.9303], ["Ga", "4i", 0.5055, 0, 0.7359]], "relaxed_in": "r²SCAN", "starting_structure": "a calculated one from the Alexandria database"}, "values": {"unscreened_plasma_energy_of_free_electrons_eV": 5.31, "least_unscreened_plasma_energy_over_polarisations_eV": 4.59, "polarisation_of_plasmon_and_onset": "in the direction in which the crystal conducts best", "lowest_plasmon_eV": 13.98, "interband_onset_eV": null, "reflectance_percent": {"450 nm": 72, "550 nm": 72, "633 nm": 71, "650 nm": 71}, "permittivity_at_633_nm": {"ε1": -15, "ε2": 37}, "interband_ε2": {"0.5 eV": 106, "0.75 eV": 69, "1 eV": 50, "1.25 eV": 42, "1.5 eV": 42, "2 eV": 36, "3 eV": 14, "5 eV": 4.4}, "plasmonic_quality_−ε1/ε2_at_633_nm": 0.39, "colour_CIELAB": {"L*": 88, "a*": -1, "b*": 0, "C*": 1}, "sunlight_absorbed_by_an_opaque_piece_percent": 28, "daylight_through_a_10_nm_film_percent": 12, "width_of_hyperbolic_range_eV": 0.0, "absorption_of_a_small_sphere_in_water_um2_per_um3": {"400 to 700 nm": 9.1, "700 to 1350 nm": 2.8}, "mean_interband_ε2_from_800_to_2500_nm": 57}, "ground_state": {"method": "r²SCAN", "program": "dft", "energy_above_hull_meV_per_atom": 71, "magnetic_order": "none"}, "notes_on_the_results": {"notes": ["The free electrons' plasma energy is 5.31 eV (6.1 along b, 5.1 at 23° from c and 4.6 at 18° from a). The plasmon is given for light polarised in the direction in which the crystal conducts best. With the transitions between bands, the lowest plasmon lies at 13.98 eV, where that polarisation's ε₁ rises through zero and ε₂, with the free electrons' part, is 0.64.", "For light polarised in the direction in which the crystal conducts best, the ε₂ of the transitions between bands is already over 1 at 0.3 eV, the lowest energy that is looked at, so no onset is given. A clear window, in which it stays under 1 just above the plasmon, is looked for only where the plasmon lies under 5 eV.", "At 633 nm, depending on the polarisation, the reflectance runs from 69 to 74%, a contrast of 5 points.", "The absorption of a small sphere of it in water has no strong, clear peak between 0.5 and 5 eV, but rises to 104 μm² per μm³ by 5 eV. The sphere's plasmon needs ε₁ near −3.5 and a small ε₂.", "From 0.91 eV to 1.61 eV, ε₁ is negative for one polarisation and positive for another. But to count as hyperbolic it has to be larger in size than ε₂ in both, and no such range is 0.05 eV wide. Within that stretch it comes nearest at 1.28 eV, where ε is −40 + 37i along b and 13 + 44i nearly perpendicular to the bc plane."]}, "run_times": {"this_property": ["r²SCAN single point with independent-particle optics (11 atoms, 320 k-points, 80-point k-mesh for the optics, 145 bands, k·p interpolation between the k-points): 55 s on 16 vCPUs (AMD EPYC)."]}}